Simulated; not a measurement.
{"formula": "C2H3MnN9O", "space_group": "P2_1/c", "property": "infrared spectrum", "method": {"name": "r²SCAN+rVV10, from the harmonic vibrations at Γ and the Born charges, with those charges from Berry phases, and with the electronic permittivity in HSE06", "program": "dft", "known_error": "In our tests of r²SCAN on 200 measured infrared and Raman lines of 41 crystals, half of the frequencies were within 1.6% and nine in ten within 7%, soft ones worst, but no intensity was compared with a measurement; none of those tests was on a magnet."}, "notes": ["In our tests HSE06's electronic permittivity was 5% below the measured one in MnO, and 7 to 25% below PBEsol+U's in four oxides.", "By symmetry, the optical modes are 48Ag + 48Bg, seen in Raman spectra alone; and 47Au + 46Bu, seen in infrared spectra alone.", "Only a few kinds of bond are examined in naming a mode's motion, so it may also stretch others.", "The lines are at their harmonic, transverse frequencies. Stability away from Γ wasn't calculated. Intensities are areas, averaged over directions and for a mole of the formula as it's written. A relative one has the largest as 100, and is null where symmetry forbids the line. Brackets give the direction of the field that is absorbed. Only the main shares of the kinetic energy are given.", "Harmonic stretches of bonds to H lie several per cent above the real ones.", "The remaining notes are on the crystal's structure and ground state.", "Without a U, the gap in r²SCAN+rVV10 of a compound with moments on an open d shell can be several times too narrow.", "r²SCAN+rVV10 can choose the wrong magnetic order, or give one to a crystal that really has none."], "caution": "The crystal's structure or ground state is in some doubt; see the notes after the results.", "structure": {"cell": {"a": 6.246, "b": 9.622, "c": 11.51, "beta": 115.73}, "sites": [["Mn", "4e", 0.1645, 0.1639, 0.1299], ["C", "4e", 0.1598, 0.5576, 0.9373], ["C", "4e", 0.3157, 0.725, 0.1092], ["O", "4e", 0.3335, 0.1828, 0.0006], ["N", "4e", 0.0113, 0.1334, 0.6532], ["N", "4e", 0.028, 0.0621, 0.2664], ["N", "4e", 0.0886, 0.0543, 0.7601], ["N", "4e", 0.1805, 0.6653, 0.5505], ["N", "4e", 0.1874, 0.0643, 0.3907], ["N", "4e", 0.2907, 0.5937, 0.0626], ["N", "4e", 0.272, 0.5615, 0.6366], ["N", "4e", 0.4484, 0.6064, 0.7396], ["N", "4e", 0.4855, 0.7412, 0.7258], ["H", "4e", 0.264, 0.1231, 0.9235], ["H", "4e", 0.3008, 0.2223, 0.4632], ["H", "4e", 0.3933, 0.5178, 0.1253]], "relaxed_in": "r²SCAN+rVV10", "starting_structure": "a measured one from the Crystallography Open Database"}, "values": {"infrared_active_lines": 93, "strongest_line_cm-1": 3181, "its_intensity_km_per_mol": 2752, "total_intensity_km_per_mol": 10587, "highest_polar_longitudinal_frequency_cm-1": 3370, "lines": [{"frequency_cm-1": 43, "symmetry": "Bg", "relative_intensity": null, "raman_active": true, "kinetic_energy": "N 80%"}, {"frequency_cm-1": 68, "symmetry": "Au (∥ b)", "relative_intensity": 0, "raman_active": false, "kinetic_energy": "N 81%", "motion": "turns C₂HN₉ groups"}, {"frequency_cm-1": 76, "symmetry": "Ag", "relative_intensity": null, "raman_active": true, "kinetic_energy": "N 88%"}, {"frequency_cm-1": 86, "symmetry": "Bg", "relative_intensity": null, "raman_active": true, "kinetic_energy": "N 50%, Mn 36%"}, {"frequency_cm-1": 86, "symmetry": "Ag", "relative_intensity": null, "raman_active": true, "kinetic_energy": "N 55%, Mn 28%"}, {"frequency_cm-1": 86, "symmetry": "Au (∥ b)", "relative_intensity": 0, "raman_active": false, "kinetic_energy": "N 48%, Mn 22%, O 16%"}, {"frequency_cm-1": 99, "symmetry": "Au (∥ b)", "relative_intensity": 0, "raman_active": false, "kinetic_energy": "N 64%, C 17%", "motion": "shifts C₂HN₉ groups"}, {"frequency_cm-1": 99, "symmetry": "Ag", "relative_intensity": null, "raman_active": true, "kinetic_energy": "N 50%, Mn 24%"}, {"frequency_cm-1": 111, "symmetry": "Ag", "relative_intensity": null, "raman_active": true, "kinetic_energy": "Mn 47%, N 34%"}, {"frequency_cm-1": 116, "symmetry": "Bu (⊥ b)", "relative_intensity": 0, "raman_active": false, "kinetic_energy": "N 72%"}, {"frequency_cm-1": 121, "symmetry": "Ag", "relative_intensity": null, "raman_active": true, "kinetic_energy": "N 78%", "motion": "shifts C₂HN₉ groups"}, {"frequency_cm-1": 123, "symmetry": "Bg", "relative_intensity": null, "raman_active": true, "kinetic_energy": "N 53%, Mn 21%, O 19%"}, {"frequency_cm-1": 125, "symmetry": "Bu (⊥ b)", "relative_intensity": 0, "raman_active": false, "kinetic_energy": "N 55%, Mn 21%, C 16%"}, {"frequency_cm-1": 133, "symmetry": "Bg", "relative_intensity": null, "raman_active": true, "kinetic_energy": "N 61%, O 26%"}, {"frequency_cm-1": 135, "symmetry": "Bu (⊥ b)", "relative_intensity": 0, "raman_active": false, "kinetic_energy": "N 57%, Mn 23%"}, {"frequency_cm-1": 135, "symmetry": "Au (∥ b)", "relative_intensity": 0, "raman_active": false, "kinetic_energy": "N 64%, Mn 26%", "motion": "turns C₂HN₉ groups"}, {"frequency_cm-1": 139, "symmetry": "Bu (⊥ b)", "relative_intensity": 0, "raman_active": false, "kinetic_energy": "N 54%, Mn 29%"}, {"frequency_cm-1": 143, "symmetry": "Ag", "relative_intensity": null, "raman_active": true, "kinetic_energy": "N 42%, Mn 30%, O 17%"}, {"frequency_cm-1": 156, "symmetry": "Au (∥ b)", "relative_intensity": 0, "raman_active": false, "kinetic_energy": "N 63%, Mn 31%"}, {"frequency_cm-1": 158, "symmetry": "Bg", "relative_intensity": null, "raman_active": true, "kinetic_energy": "N 58%, Mn 26%"}, {"frequency_cm-1": 164, "symmetry": "Ag", "relative_intensity": null, "raman_active": true, "kinetic_energy": "N 44%, O 29%, Mn 23%"}, {"frequency_cm-1": 170, "symmetry": "Bg", "relative_intensity": null, "raman_active": true, "kinetic_energy": "Mn 46%, N 44%"}, {"frequency_cm-1": 170, "symmetry": "Bu (⊥ b)", "relative_intensity": 3, "raman_active": false, "kinetic_energy": "N 34%, Mn 30%, O 29%"}, {"frequency_cm-1": 174, "symmetry": "Bu (⊥ b)", "relative_intensity": 1, "raman_active": false, "kinetic_energy": "N 71%, O 16%", "motion": "bends C₂HN₉ groups"}, {"frequency_cm-1": 177, "symmetry": "Au (∥ b)", "relative_intensity": 1, "raman_active": false, "kinetic_energy": "Mn 58%, N 34%"}, {"frequency_cm-1": 180, "symmetry": "Au (∥ b)", "relative_intensity": 0, "raman_active": false, "kinetic_energy": "N 53%, O 28%"}, {"frequency_cm-1": 180, "symmetry": "Ag", "relative_intensity": null, "raman_active": true, "kinetic_energy": "N 53%, Mn 35%"}, {"frequency_cm-1": 181, "symmetry": "Bu (⊥ b)", "relative_intensity": 0, "raman_active": false, "kinetic_energy": "N 82%", "motion": "turns C₂HN₉ groups"}, {"frequency_cm-1": 183, "symmetry": "Bg", "relative_intensity": null, "raman_active": true, "kinetic_energy": "N 49%, Mn 35%"}, {"frequency_cm-1": 185, "symmetry": "Ag", "relative_intensity": null, "raman_active": true, "kinetic_energy": "N 52%, Mn 29%"}, {"frequency_cm-1": 189, "symmetry": "Bg", "relative_intensity": null, "raman_active": true, "kinetic_energy": "N 53%, Mn 41%"}, {"frequency_cm-1": 193, "symmetry": "Bg", "relative_intensity": null, "raman_active": true, "kinetic_energy": "N 60%, Mn 26%"}, {"frequency_cm-1": 199, "symmetry": "Au (∥ b)", "relative_intensity": 0, "raman_active": false, "kinetic_energy": "N 54%, Mn 21%, O 19%"}, {"frequency_cm-1": 205, "symmetry": "Bg", "relative_intensity": null, "raman_active": true, "kinetic_energy": "N 53%, Mn 27%"}, {"frequency_cm-1": 206, "symmetry": "Bu (⊥ b)", "relative_intensity": 0, "raman_active": false, "kinetic_energy": "N 62%, Mn 28%"}, {"frequency_cm-1": 207, "symmetry": "Au (∥ b)", "relative_intensity": 0, "raman_active": false, "kinetic_energy": "N 47%, O 42%"}, {"frequency_cm-1": 208, "symmetry": "Ag", "relative_intensity": null, "raman_active": true, "kinetic_energy": "N 61%, Mn 18%"}, {"frequency_cm-1": 210, "symmetry": "Bg", "relative_intensity": null, "raman_active": true, "kinetic_energy": "N 59%, O 29%"}, {"frequency_cm-1": 214, "symmetry": "Ag", "relative_intensity": null, "raman_active": true, "kinetic_energy": "N 90%", "motion": "bends C₂HN₉ groups"}, {"frequency_cm-1": 218, "symmetry": "Au (∥ b)", "relative_intensity": 0, "raman_active": false, "kinetic_energy": "N 50%, Mn 24%, O 16%"}, {"frequency_cm-1": 218, "symmetry": "Bu (⊥ b)", "relative_intensity": 2, "raman_active": false, "kinetic_energy": "N 53%, Mn 25%, O 20%"}, {"frequency_cm-1": 220, "symmetry": "Bu (⊥ b)", "relative_intensity": 2, "raman_active": false, "kinetic_energy": "N 39%, O 34%, Mn 20%"}, {"frequency_cm-1": 221, "symmetry": "Ag", "relative_intensity": null, "raman_active": true, "kinetic_energy": "N 63%, Mn 21%"}, {"frequency_cm-1": 223, "symmetry": "Bg", "relative_intensity": null, "raman_active": true, "kinetic_energy": "N 65%"}, {"frequency_cm-1": 226, "symmetry": "Au (∥ b)", "relative_intensity": 0, "raman_active": false, "kinetic_energy": "N 73%, Mn 17%", "motion": "bends C₂HN₉ groups"}, {"frequency_cm-1": 229, "symmetry": "Bg", "relative_intensity": null, "raman_active": true, "kinetic_energy": "N 66%, O 19%"}, {"frequency_cm-1": 238, "symmetry": "Bu (⊥ b)", "relative_intensity": 0, "raman_active": false, "kinetic_energy": "N 63%, Mn 18%"}, {"frequency_cm-1": 243, "symmetry": "Au (∥ b)", "relative_intensity": 0, "raman_active": false, "kinetic_energy": "N 70%, Mn 22%"}, {"frequency_cm-1": 245, "symmetry": "Bg", "relative_intensity": null, "raman_active": true, "kinetic_energy": "N 67%, O 28%"}, {"frequency_cm-1": 246, "symmetry": "Ag", "relative_intensity": null, "raman_active": true, "kinetic_energy": "N 58%, O 31%"}, {"frequency_cm-1": 247, "symmetry": "Ag", "relative_intensity": null, "raman_active": true, "kinetic_energy": "N 46%, O 33%, Mn 16%"}, {"frequency_cm-1": 255, "symmetry": "Au (∥ b)", "relative_intensity": 3, "raman_active": false, "kinetic_energy": "N 59%, O 29%"}, {"frequency_cm-1": 261, "symmetry": "Bu (⊥ b)", "relative_intensity": 0, "raman_active": false, "kinetic_energy": "N 58%, O 25%"}, {"frequency_cm-1": 327, "symmetry": "Bg", "relative_intensity": null, "raman_active": true, "kinetic_energy": "N 61%, C 31%", "motion": "bends C₂HN₉ groups"}, {"frequency_cm-1": 330, "symmetry": "Au (∥ b)", "relative_intensity": 0, "raman_active": false, "kinetic_energy": "N 63%, C 33%", "motion": "bends C₂HN₉ groups"}, {"frequency_cm-1": 336, "symmetry": "Ag", "relative_intensity": null, "raman_active": true, "kinetic_energy": "O 39%, N 37%"}, {"frequency_cm-1": 344, "symmetry": "Bu (⊥ b)", "relative_intensity": 0, "raman_active": false, "kinetic_energy": "N 63%, C 24%", "motion": "bends C₂HN₉ groups"}, {"frequency_cm-1": 348, "symmetry": "Au (∥ b)", "relative_intensity": 0, "raman_active": false, "kinetic_energy": "O 71%", "motion": "shifts H₂O groups"}, {"frequency_cm-1": 351, "symmetry": "Bu (⊥ b)", "relative_intensity": 2, "raman_active": false, "kinetic_energy": "O 62%, N 17%", "motion": "shifts H₂O groups"}, {"frequency_cm-1": 359, "symmetry": "Bg", "relative_intensity": null, "raman_active": true, "kinetic_energy": "O 68%", "motion": "shifts H₂O groups"}, {"frequency_cm-1": 367, "symmetry": "Ag", "relative_intensity": null, "raman_active": true, "kinetic_energy": "O 38%, N 37%, C 16%"}, {"frequency_cm-1": 384, "symmetry": "Bg", "relative_intensity": null, "raman_active": true, "kinetic_energy": "N 70%, C 26%", "motion": "bends C₂HN₉ groups"}, {"frequency_cm-1": 386, "symmetry": "Ag", "relative_intensity": null, "raman_active": true, "kinetic_energy": "N 85%", "motion": "bends C₂HN₉ groups"}, {"frequency_cm-1": 389, "symmetry": "Au (∥ b)", "relative_intensity": 0, "raman_active": false, "kinetic_energy": "N 69%, C 25%", "motion": "bends C₂HN₉ groups"}, {"frequency_cm-1": 394, "symmetry": "Bu (⊥ b)", "relative_intensity": 0, "raman_active": false, "kinetic_energy": "N 64%, C 27%", "motion": "bends C₂HN₉ groups"}, {"frequency_cm-1": 394, "symmetry": "Bg", "relative_intensity": null, "raman_active": true, "kinetic_energy": "N 81%", "motion": "bends C₂HN₉ groups"}, {"frequency_cm-1": 398, "symmetry": "Ag", "relative_intensity": null, "raman_active": true, "kinetic_energy": "N 70%, C 28%", "motion": "bends C₂HN₉ groups"}, {"frequency_cm-1": 399, "symmetry": "Bu (⊥ b)", "relative_intensity": 0, "raman_active": false, "kinetic_energy": "N 84%", "motion": "bends C₂HN₉ groups"}, {"frequency_cm-1": 409, "symmetry": "Au (∥ b)", "relative_intensity": 0, "raman_active": false, "kinetic_energy": "N 84%", "motion": "bends C₂HN₉ groups"}, {"frequency_cm-1": 437, "symmetry": "Bu (⊥ b)", "relative_intensity": 0, "raman_active": false, "kinetic_energy": "N 85%", "motion": "bends C₂HN₉ groups"}, {"frequency_cm-1": 437, "symmetry": "Bg", "relative_intensity": null, "raman_active": true, "kinetic_energy": "N 83%", "motion": "bends C₂HN₉ groups"}, {"frequency_cm-1": 446, "symmetry": "Ag", "relative_intensity": null, "raman_active": true, "kinetic_energy": "N 83%", "motion": "bends C₂HN₉ groups"}, {"frequency_cm-1": 447, "symmetry": "Au (∥ b)", "relative_intensity": 0, "raman_active": false, "kinetic_energy": "N 83%", "motion": "bends C₂HN₉ groups"}, {"frequency_cm-1": 615, "symmetry": "Au (∥ b)", "relative_intensity": 1, "raman_active": false, "kinetic_energy": "H 96%", "motion": "turns H₂O groups"}, {"frequency_cm-1": 628, "symmetry": "Bu (⊥ b)", "relative_intensity": 0, "raman_active": false, "kinetic_energy": "H 94%", "motion": "turns H₂O groups"}, {"frequency_cm-1": 637, "symmetry": "Ag", "relative_intensity": null, "raman_active": true, "kinetic_energy": "H 96%", "motion": "turns H₂O groups"}, {"frequency_cm-1": 648, "symmetry": "Bg", "relative_intensity": null, "raman_active": true, "kinetic_energy": "H 95%", "motion": "turns H₂O groups"}, {"frequency_cm-1": 708, "symmetry": "Bg", "relative_intensity": null, "raman_active": true, "kinetic_energy": "N 73%, H 26%", "motion": "bends C₂HN₉ groups"}, {"frequency_cm-1": 709, "symmetry": "Bu (⊥ b)", "relative_intensity": 4, "raman_active": false, "kinetic_energy": "N 60%, H 39%", "motion": "bends C₂HN₉ groups"}, {"frequency_cm-1": 719, "symmetry": "Au (∥ b)", "relative_intensity": 1, "raman_active": false, "kinetic_energy": "N 64%, H 32%", "motion": "bends C₂HN₉ groups"}, {"frequency_cm-1": 724, "symmetry": "Ag", "relative_intensity": null, "raman_active": true, "kinetic_energy": "N 97%", "motion": "bends C₂HN₉ groups"}, {"frequency_cm-1": 724, "symmetry": "Au (∥ b)", "relative_intensity": 0, "raman_active": false, "kinetic_energy": "N 65%, H 19%, C 17%", "motion": "bends C₂HN₉ groups"}, {"frequency_cm-1": 727, "symmetry": "Bu (⊥ b)", "relative_intensity": 0, "raman_active": false, "kinetic_energy": "N 92%", "motion": "bends C₂HN₉ groups"}, {"frequency_cm-1": 729, "symmetry": "Ag", "relative_intensity": null, "raman_active": true, "kinetic_energy": "N 79%", "motion": "bends C₂HN₉ groups"}, {"frequency_cm-1": 730, "symmetry": "Bu (⊥ b)", "relative_intensity": 3, "raman_active": false, "kinetic_energy": "N 57%, C 37%", "motion": "bends C₂HN₉ groups"}, {"frequency_cm-1": 732, "symmetry": "Bg", "relative_intensity": null, "raman_active": true, "kinetic_energy": "N 81%", "motion": "bends C₂HN₉ groups"}, {"frequency_cm-1": 735, "symmetry": "Au (∥ b)", "relative_intensity": 0, "raman_active": false, "kinetic_energy": "N 87%", "motion": "bends C₂HN₉ groups"}, {"frequency_cm-1": 736, "symmetry": "Ag", "relative_intensity": null, "raman_active": true, "kinetic_energy": "N 39%, H 37%, C 25%", "motion": "bends C₂HN₉ groups"}, {"frequency_cm-1": 741, "symmetry": "Bg", "relative_intensity": null, "raman_active": true, "kinetic_energy": "N 64%, C 28%", "motion": "bends C₂HN₉ groups"}, {"frequency_cm-1": 747, "symmetry": "Au (∥ b)", "relative_intensity": 0, "raman_active": false, "kinetic_energy": "C 56%, N 42%", "motion": "bends C₂HN₉ groups"}, {"frequency_cm-1": 749, "symmetry": "Bu (⊥ b)", "relative_intensity": 0, "raman_active": false, "kinetic_energy": "C 58%, N 41%", "motion": "bends C₂HN₉ groups"}, {"frequency_cm-1": 754, "symmetry": "Ag", "relative_intensity": null, "raman_active": true, "kinetic_energy": "C 54%, N 38%", "motion": "bends C₂HN₉ groups"}, {"frequency_cm-1": 754, "symmetry": "Bg", "relative_intensity": null, "raman_active": true, "kinetic_energy": "C 60%, N 39%", "motion": "bends C₂HN₉ groups"}, {"frequency_cm-1": 757, "symmetry": "Ag", "relative_intensity": null, "raman_active": true, "kinetic_energy": "N 37%, H 36%, C 27%", "motion": "bends C₂HN₉ groups"}, {"frequency_cm-1": 761, "symmetry": "Au (∥ b)", "relative_intensity": 0, "raman_active": false, "kinetic_energy": "H 41%, N 30%, C 29%", "motion": "bends C₂HN₉ groups"}, {"frequency_cm-1": 766, "symmetry": "Bg", "relative_intensity": null, "raman_active": true, "kinetic_energy": "H 55%, N 33%", "motion": "bends C₂HN₉ groups"}, {"frequency_cm-1": 771, "symmetry": "Bu (⊥ b)", "relative_intensity": 2, "raman_active": false, "kinetic_energy": "H 45%, N 40%", "motion": "bends C₂HN₉ groups"}, {"frequency_cm-1": 812, "symmetry": "Bu (⊥ b)", "relative_intensity": 5, "raman_active": false, "kinetic_energy": "N 82%", "motion": "bends C₂HN₉ groups"}, {"frequency_cm-1": 815, "symmetry": "Bg", "relative_intensity": null, "raman_active": true, "kinetic_energy": "N 80%", "motion": "bends C₂HN₉ groups"}, {"frequency_cm-1": 818, "symmetry": "Ag", "relative_intensity": null, "raman_active": true, "kinetic_energy": "N 78%", "motion": "bends C₂HN₉ groups"}, {"frequency_cm-1": 819, "symmetry": "Au (∥ b)", "relative_intensity": 2, "raman_active": false, "kinetic_energy": "N 83%", "motion": "bends C₂HN₉ groups"}, {"frequency_cm-1": 857, "symmetry": "Au (∥ b)", "relative_intensity": 0, "raman_active": false, "kinetic_energy": "H 94%", "motion": "turns H₂O groups"}, {"frequency_cm-1": 859, "symmetry": "Ag", "relative_intensity": null, "raman_active": true, "kinetic_energy": "H 93%", "motion": "turns H₂O groups"}, {"frequency_cm-1": 859, "symmetry": "Bg", "relative_intensity": null, "raman_active": true, "kinetic_energy": "H 91%", "motion": "turns H₂O groups"}, {"frequency_cm-1": 860, "symmetry": "Bu (⊥ b)", "relative_intensity": 6, "raman_active": false, "kinetic_energy": "H 92%", "motion": "turns H₂O groups"}, {"frequency_cm-1": 881, "symmetry": "Ag", "relative_intensity": null, "raman_active": true, "kinetic_energy": "N 75%, C 16%", "motion": "bends C₂HN₉ groups"}, {"frequency_cm-1": 884, "symmetry": "Au (∥ b)", "relative_intensity": 0, "raman_active": false, "kinetic_energy": "N 77%, C 16%", "motion": "bends C₂HN₉ groups"}, {"frequency_cm-1": 885, "symmetry": "Bg", "relative_intensity": null, "raman_active": true, "kinetic_energy": "N 71%, C 15%", "motion": "bends C₂HN₉ groups"}, {"frequency_cm-1": 885, "symmetry": "Bu (⊥ b)", "relative_intensity": 0, "raman_active": false, "kinetic_energy": "N 75%, C 16%", "motion": "bends C₂HN₉ groups"}, {"frequency_cm-1": 898, "symmetry": "Bu (⊥ b)", "relative_intensity": 6, "raman_active": false, "kinetic_energy": "H 94%", "motion": "turns H₂O groups"}, {"frequency_cm-1": 899, "symmetry": "Au (∥ b)", "relative_intensity": 3, "raman_active": false, "kinetic_energy": "H 94%", "motion": "turns H₂O groups"}, {"frequency_cm-1": 901, "symmetry": "Ag", "relative_intensity": null, "raman_active": true, "kinetic_energy": "H 92%", "motion": "turns H₂O groups"}, {"frequency_cm-1": 901, "symmetry": "Bg", "relative_intensity": null, "raman_active": true, "kinetic_energy": "H 90%", "motion": "turns H₂O groups"}, {"frequency_cm-1": 1044, "symmetry": "Au (∥ b)", "relative_intensity": 0, "raman_active": false, "kinetic_energy": "N 92%"}, {"frequency_cm-1": 1045, "symmetry": "Bg", "relative_intensity": null, "raman_active": true, "kinetic_energy": "N 91%"}, {"frequency_cm-1": 1048, "symmetry": "Ag", "relative_intensity": null, "raman_active": true, "kinetic_energy": "N 92%"}, {"frequency_cm-1": 1049, "symmetry": "Bu (⊥ b)", "relative_intensity": 0, "raman_active": false, "kinetic_energy": "N 91%"}, {"frequency_cm-1": 1052, "symmetry": "Ag", "relative_intensity": null, "raman_active": true, "kinetic_energy": "N 92%"}, {"frequency_cm-1": 1053, "symmetry": "Bu (⊥ b)", "relative_intensity": 0, "raman_active": false, "kinetic_energy": "N 92%"}, {"frequency_cm-1": 1055, "symmetry": "Au (∥ b)", "relative_intensity": 0, "raman_active": false, "kinetic_energy": "N 92%"}, {"frequency_cm-1": 1058, "symmetry": "Bg", "relative_intensity": null, "raman_active": true, "kinetic_energy": "N 92%"}, {"frequency_cm-1": 1102, "symmetry": "Bg", "relative_intensity": null, "raman_active": true, "kinetic_energy": "N 98%", "motion": "stretches C–N symmetrically"}, {"frequency_cm-1": 1103, "symmetry": "Au (∥ b)", "relative_intensity": 0, "raman_active": false, "kinetic_energy": "N 98%", "motion": "stretches C–N symmetrically"}, {"frequency_cm-1": 1104, "symmetry": "Bu (⊥ b)", "relative_intensity": 0, "raman_active": false, "kinetic_energy": "N 98%", "motion": "stretches C–N symmetrically"}, {"frequency_cm-1": 1105, "symmetry": "Ag", "relative_intensity": null, "raman_active": true, "kinetic_energy": "N 98%", "motion": "stretches C–N symmetrically"}, {"frequency_cm-1": 1112, "symmetry": "Bu (⊥ b)", "relative_intensity": 0, "raman_active": false, "kinetic_energy": "N 98%"}, {"frequency_cm-1": 1113, "symmetry": "Ag", "relative_intensity": null, "raman_active": true, "kinetic_energy": "N 98%"}, {"frequency_cm-1": 1115, "symmetry": "Au (∥ b)", "relative_intensity": 0, "raman_active": false, "kinetic_energy": "N 98%"}, {"frequency_cm-1": 1116, "symmetry": "Bg", "relative_intensity": null, "raman_active": true, "kinetic_energy": "N 98%"}, {"frequency_cm-1": 1151, "symmetry": "Bg", "relative_intensity": null, "raman_active": true, "kinetic_energy": "N 99%"}, {"frequency_cm-1": 1152, "symmetry": "Ag", "relative_intensity": null, "raman_active": true, "kinetic_energy": "N 99%"}, {"frequency_cm-1": 1152, "symmetry": "Bu (⊥ b)", "relative_intensity": 0, "raman_active": false, "kinetic_energy": "N 99%"}, {"frequency_cm-1": 1153, "symmetry": "Au (∥ b)", "relative_intensity": 0, "raman_active": false, "kinetic_energy": "N 99%"}, {"frequency_cm-1": 1166, "symmetry": "Ag", "relative_intensity": null, "raman_active": true, "kinetic_energy": "N 100%", "motion": "bends C₂HN₉ groups"}, {"frequency_cm-1": 1168, "symmetry": "Bu (⊥ b)", "relative_intensity": 1, "raman_active": false, "kinetic_energy": "N 100%", "motion": "bends C₂HN₉ groups"}, {"frequency_cm-1": 1169, "symmetry": "Bg", "relative_intensity": null, "raman_active": true, "kinetic_energy": "N 100%"}, {"frequency_cm-1": 1169, "symmetry": "Au (∥ b)", "relative_intensity": 0, "raman_active": false, "kinetic_energy": "N 100%", "motion": "bends C₂HN₉ groups"}, {"frequency_cm-1": 1179, "symmetry": "Au (∥ b)", "relative_intensity": 0, "raman_active": false, "kinetic_energy": "N 98%", "motion": "stretches N–N antisymmetrically"}, {"frequency_cm-1": 1182, "symmetry": "Ag", "relative_intensity": null, "raman_active": true, "kinetic_energy": "N 97%", "motion": "stretches N–N antisymmetrically"}, {"frequency_cm-1": 1182, "symmetry": "Bg", "relative_intensity": null, "raman_active": true, "kinetic_energy": "N 98%", "motion": "stretches N–N antisymmetrically"}, {"frequency_cm-1": 1185, "symmetry": "Bu (⊥ b)", "relative_intensity": 1, "raman_active": false, "kinetic_energy": "N 98%", "motion": "stretches N–N antisymmetrically"}, {"frequency_cm-1": 1200, "symmetry": "Ag", "relative_intensity": null, "raman_active": true, "kinetic_energy": "N 97%", "motion": "stretches N–N antisymmetrically"}, {"frequency_cm-1": 1202, "symmetry": "Au (∥ b)", "relative_intensity": 0, "raman_active": false, "kinetic_energy": "N 97%", "motion": "stretches N–N antisymmetrically"}, {"frequency_cm-1": 1202, "symmetry": "Bu (⊥ b)", "relative_intensity": 0, "raman_active": false, "kinetic_energy": "N 98%", "motion": "stretches N–N antisymmetrically"}, {"frequency_cm-1": 1204, "symmetry": "Bg", "relative_intensity": null, "raman_active": true, "kinetic_energy": "N 97%", "motion": "stretches N–N antisymmetrically"}, {"frequency_cm-1": 1270, "symmetry": "Au (∥ b)", "relative_intensity": 0, "raman_active": false, "kinetic_energy": "N 99%", "motion": "stretches N–N"}, {"frequency_cm-1": 1271, "symmetry": "Ag", "relative_intensity": null, "raman_active": true, "kinetic_energy": "N 99%", "motion": "stretches N–N"}, {"frequency_cm-1": 1272, "symmetry": "Bu (⊥ b)", "relative_intensity": 0, "raman_active": false, "kinetic_energy": "N 99%", "motion": "stretches N–N"}, {"frequency_cm-1": 1274, "symmetry": "Bg", "relative_intensity": null, "raman_active": true, "kinetic_energy": "N 99%", "motion": "stretches N–N"}, {"frequency_cm-1": 1294, "symmetry": "Bg", "relative_intensity": null, "raman_active": true, "kinetic_energy": "N 99%", "motion": "stretches N–N"}, {"frequency_cm-1": 1295, "symmetry": "Ag", "relative_intensity": null, "raman_active": true, "kinetic_energy": "N 100%", "motion": "stretches N–N"}, {"frequency_cm-1": 1297, "symmetry": "Bu (⊥ b)", "relative_intensity": 0, "raman_active": false, "kinetic_energy": "N 99%", "motion": "stretches N–N"}, {"frequency_cm-1": 1297, "symmetry": "Au (∥ b)", "relative_intensity": 0, "raman_active": false, "kinetic_energy": "N 100%", "motion": "stretches N–N"}, {"frequency_cm-1": 1346, "symmetry": "Au (∥ b)", "relative_intensity": 2, "raman_active": false, "kinetic_energy": "C 43%, N 39%, H 18%", "motion": "stretches C–N antisymmetrically"}, {"frequency_cm-1": 1350, "symmetry": "Ag", "relative_intensity": null, "raman_active": true, "kinetic_energy": "C 43%, N 38%, H 19%", "motion": "stretches C–N antisymmetrically"}, {"frequency_cm-1": 1357, "symmetry": "Bg", "relative_intensity": null, "raman_active": true, "kinetic_energy": "C 43%, N 41%, H 16%", "motion": "stretches C–N antisymmetrically"}, {"frequency_cm-1": 1358, "symmetry": "Bu (⊥ b)", "relative_intensity": 0, "raman_active": false, "kinetic_energy": "C 42%, N 41%, H 16%", "motion": "stretches C–N antisymmetrically"}, {"frequency_cm-1": 1452, "symmetry": "Ag", "relative_intensity": null, "raman_active": true, "kinetic_energy": "C 65%, N 34%", "motion": "stretches C–N antisymmetrically"}, {"frequency_cm-1": 1457, "symmetry": "Bu (⊥ b)", "relative_intensity": 3, "raman_active": false, "kinetic_energy": "C 64%, N 36%", "motion": "stretches C–N antisymmetrically"}, {"frequency_cm-1": 1458, "symmetry": "Bg", "relative_intensity": null, "raman_active": true, "kinetic_energy": "C 64%, N 36%", "motion": "stretches C–N antisymmetrically"}, {"frequency_cm-1": 1459, "symmetry": "Au (∥ b)", "relative_intensity": 1, "raman_active": false, "kinetic_energy": "C 65%, N 35%", "motion": "stretches C–N antisymmetrically"}, {"frequency_cm-1": 1540, "symmetry": "Bu (⊥ b)", "relative_intensity": 13, "raman_active": false, "kinetic_energy": "C 54%, H 34%", "motion": "stretches C–N antisymmetrically"}, {"frequency_cm-1": 1540, "symmetry": "Ag", "relative_intensity": null, "raman_active": true, "kinetic_energy": "C 56%, H 30%", "motion": "stretches C–N antisymmetrically"}, {"frequency_cm-1": 1546, "symmetry": "Bg", "relative_intensity": null, "raman_active": true, "kinetic_energy": "C 55%, H 32%", "motion": "stretches C–N antisymmetrically"}, {"frequency_cm-1": 1550, "symmetry": "Au (∥ b)", "relative_intensity": 13, "raman_active": false, "kinetic_energy": "C 52%, H 36%", "motion": "stretches C–N antisymmetrically"}, {"frequency_cm-1": 1573, "symmetry": "Ag", "relative_intensity": null, "raman_active": true, "kinetic_energy": "C 79%, N 18%", "motion": "stretches C–N"}, {"frequency_cm-1": 1574, "symmetry": "Bg", "relative_intensity": null, "raman_active": true, "kinetic_energy": "C 75%, N 17%", "motion": "stretches C–N"}, {"frequency_cm-1": 1575, "symmetry": "Au (∥ b)", "relative_intensity": 4, "raman_active": false, "kinetic_energy": "C 80%, N 18%", "motion": "stretches C–N"}, {"frequency_cm-1": 1578, "symmetry": "Bu (⊥ b)", "relative_intensity": 2, "raman_active": false, "kinetic_energy": "C 81%, N 18%", "motion": "stretches C–N"}, {"frequency_cm-1": 1666, "symmetry": "Bu (⊥ b)", "relative_intensity": 24, "raman_active": false, "kinetic_energy": "H 35%, N 35%, C 29%", "motion": "stretches C–N antisymmetrically"}, {"frequency_cm-1": 1666, "symmetry": "Ag", "relative_intensity": null, "raman_active": true, "kinetic_energy": "H 36%, N 35%, C 29%", "motion": "stretches C–N antisymmetrically"}, {"frequency_cm-1": 1668, "symmetry": "Bg", "relative_intensity": null, "raman_active": true, "kinetic_energy": "N 35%, H 33%, C 31%", "motion": "stretches C–N antisymmetrically"}, {"frequency_cm-1": 1675, "symmetry": "Au (∥ b)", "relative_intensity": 13, "raman_active": false, "kinetic_energy": "H 41%, N 32%, C 26%", "motion": "stretches C–N antisymmetrically"}, {"frequency_cm-1": 1704, "symmetry": "Bu (⊥ b)", "relative_intensity": 8, "raman_active": false, "kinetic_energy": "H 93%", "motion": "bends H₂O groups"}, {"frequency_cm-1": 1707, "symmetry": "Ag", "relative_intensity": null, "raman_active": true, "kinetic_energy": "H 93%", "motion": "bends H₂O groups"}, {"frequency_cm-1": 1710, "symmetry": "Bg", "relative_intensity": null, "raman_active": true, "kinetic_energy": "H 91%", "motion": "bends H₂O groups"}, {"frequency_cm-1": 1712, "symmetry": "Au (∥ b)", "relative_intensity": 1, "raman_active": false, "kinetic_energy": "H 82%", "motion": "bends H₂O groups"}, {"frequency_cm-1": 3137, "symmetry": "Ag", "relative_intensity": null, "raman_active": true, "kinetic_energy": "H 92%", "motion": "stretches N–H"}, {"frequency_cm-1": 3140, "symmetry": "Au (∥ b)", "relative_intensity": 26, "raman_active": false, "kinetic_energy": "H 92%", "motion": "stretches N–H"}, {"frequency_cm-1": 3155, "symmetry": "Bu (⊥ b)", "relative_intensity": 29, "raman_active": false, "kinetic_energy": "H 92%", "motion": "stretches N–H"}, {"frequency_cm-1": 3157, "symmetry": "Bg", "relative_intensity": null, "raman_active": true, "kinetic_energy": "H 92%", "motion": "stretches N–H"}, {"frequency_cm-1": 3181, "symmetry": "Au (∥ b)", "relative_intensity": 100, "raman_active": false, "kinetic_energy": "H 93%", "motion": "stretches O–H"}, {"frequency_cm-1": 3183, "symmetry": "Ag", "relative_intensity": null, "raman_active": true, "kinetic_energy": "H 93%", "motion": "stretches O–H"}, {"frequency_cm-1": 3196, "symmetry": "Bu (⊥ b)", "relative_intensity": 28, "raman_active": false, "kinetic_energy": "H 94%", "motion": "stretches O–H"}, {"frequency_cm-1": 3199, "symmetry": "Bg", "relative_intensity": null, "raman_active": true, "kinetic_energy": "H 94%", "motion": "stretches O–H"}, {"frequency_cm-1": 3341, "symmetry": "Ag", "relative_intensity": null, "raman_active": true, "kinetic_energy": "H 95%", "motion": "stretches O–H"}, {"frequency_cm-1": 3347, "symmetry": "Bu (⊥ b)", "relative_intensity": 49, "raman_active": false, "kinetic_energy": "H 94%", "motion": "stretches O–H"}, {"frequency_cm-1": 3349, "symmetry": "Bg", "relative_intensity": null, "raman_active": true, "kinetic_energy": "H 94%", "motion": "stretches O–H"}, {"frequency_cm-1": 3350, "symmetry": "Au (∥ b)", "relative_intensity": 4, "raman_active": false, "kinetic_energy": "H 95%", "motion": "stretches O–H"}]}, "ground_state": {"method": "r²SCAN+rVV10", "program": "dft", "energy_above_hull_meV_per_atom": 230, "magnetic_order": "antiferromagnetic"}, "notes_on_the_results": {"notes": ["The Born charges, as means over directions and each element's atoms, are 2.46 for Mn, 1.16 for C, −1.34 for O, −0.61 for N and 0.70 for H. A line's dipole needn't follow from the mean Born charges, since their principal values run from 0.32 to 2.75 for C, from −1.53 to −1.02 for O, from −2.49 to 0.52 for N and from 0.06 to 1.58 for H.", "The remaining notes are on the crystal's structure and ground state.", "Its volume ends 5% smaller than in the measured structure from which it began."]}, "run_times": {"this_property": ["r²SCAN+rVV10 finite-difference Γ-point phonons with their ground state (64 atoms, 24 k-points, spin-polarised): 2.0 h on 16 vCPUs (Intel Xeon).", "r²SCAN+rVV10 single point with Berry-phase polarisation, 97 runs (64 atoms, 45 k-points, spin-polarised): 30 s to 2.7 min each on 16 vCPUs, summing to 2.0 h.", "HSE06 single point (64 atoms, 12 k-points, spin-polarised): 2.0 min on 16 vCPUs (Intel Xeon).", "HSE06 DFPT permittivity and Born charges with their ground state (64 atoms, 12 k-points, further k-points of its own for the field's response, spin-polarised): 22 min on 32 vCPUs (Intel Xeon).", "Together these used 76 vCPU-hours."]}}